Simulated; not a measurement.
{"property": "core-level binding energies and their shifts (XPS)", "surface": "hydroxylated monoclinic HfO₂(001), with 7.6 bridging OH per nm²", "species": "What this step leaves on the surface.", "step": "Co-reactant's ligand exchange, on hydroxylated monoclinic HfO₂(001), with 7.6 bridging OH per nm²: first Hf(NMe₂)₄ binds at O–H and loses NMe₂ as HNMe₂; and in this step H₂O replaces the grafted group's NMe₂ with OH, releasing HNMe₂", "equation": "O–Hf(NMe₂)₃* + H₂O → O–Hf(NMe₂)₂(OH)* + HNMe₂", "notation": "A star marks what is bound to the surface. The atoms before a grafted atom count the surface's hydrogens that its ligands have taken, and it may be bonded to more. NMe₂ is dimethylamido.", "molecules": ["Hf(NMe₂)₄, tetrakis(dimethylamido)hafnium (TDMAH)", "H₂O, water", "HNMe₂, dimethylamine"], "structure_from": "r²SCAN+rVV10 in our DFT code relaxed it, after a search with a learned potential. In that functional the step's energy is -1.00 eV, where a negative one is downhill. That doesn't show that the step occurs, and the product may have lower forms.", "series": ["Core levels after a step on several surfaces: first Hf(NMe₂)₄ binds at X–H and loses NMe₂ as HNMe₂; and in this step H₂O replaces the grafted group's NMe₂ with OH, releasing HNMe₂, changing the surface", "Core levels after a step on hydroxylated monoclinic HfO₂(001), with 7.6 bridging OH per nm²: first M(NMe₂)₄ binds at O–H and loses NMe₂ as HNMe₂; and in this step H₂O replaces the grafted group's NMe₂ with OH, releasing HNMe₂, changing the central atom M", "Core levels after a step on hydroxylated monoclinic HfO₂(001), with 7.6 bridging OH per nm²: first HfL₄ binds at O–H and loses L as HL; and in this step H₂O replaces the grafted group's L with OH, releasing HL, changing the ligand L", "Core levels after a step on hydroxylated monoclinic HfO₂(001), with 7.6 bridging OH per nm²: first a precursor of Hf binds at O–H and loses NMe₂ as HNMe₂; and in this step H₂O replaces the grafted group's NMe₂ with OH, releasing HNMe₂, changing the rest of the precursor"], "slab": "The slab was cut from the bulk crystal, with 4 trilayers, of which the lowest is held. Water was split on it, at places that were sought with the learned potential PET-MAD and ranked in r²SCAN+rVV10. Its back has the same ending, which is held too. Here its cell has 73 O, 33 Hf, 28 H, 4 C and 2 N in all, on 1.06 nm², which makes 0.95 of the added species per nm².", "definition": "A binding energy is the energy that takes one electron out of that atom's core shell, with the other electrons relaxed and the nuclei held, as in the main line of an X-ray photoelectron spectrum (XPS). It counts from the clean face's vacuum level, with the substrate's own lines held where they are on the clean face, as spectra are aligned in practice. A measured spectrum counts from the sample's Fermi level, and so lies several eV lower, so it's the distances between the lines here, the substrate's included, that compare with one. A shift is this line less the other, so that a positive one is a higher binding energy. Its initial-state part is the change in the depth of the shell's Kohn–Sham level without a hole, and its final-state part is the rest, which is negative where the hole is better screened. Satellites, multiplets and vibrations are left out.", "method": "Plane-wave PAW DFT in VASP 6.6.1, in r²SCAN, HSE06 and PBEsol, all on that one structure, with a cutoff of 450 eV, real-space projectors, Gaussian smearing of 0.05 eV, the Γ point, and the Coulomb kernel cut off across the vacuum. The PAW files are O, Hf_sv_GW, H, C and N_GW. Each energy is the difference of two self-consistent total energies, with and without the hole (ΔSCF). The hole is spherical and has no spin, and the rest of the core is frozen. The runs have no spin. The electron leaves the slab. Our own classical correction turns the thin slab, with a hole in every cell, into a thick solid with one hole. It treats the hole as a charge in a layered dielectric (after Komsa and Pasquarello, Phys. Rev. Lett. 110, 095505, 2013), whose permittivity is the slab's own answer to a field in r²SCAN. With a hole the bands' fillings are held, with few or no empty bands, so VASP's warnings of too few bands and of their order are expected. The energy is minimised until a step gains under 3 meV, or for at most 16 steps (twice, if those still gain over 30), in PBEsol from the ground state's orbitals, and then in each other functional from the last one's. That aims at the state which grows out of the ground state, though where the hole pulls an empty level down, electrons can drift into it. Charges are Bader's, from critic2, and count the hole's own. They're only a rough guide to a shift, since a hole makes its atom's basin swell, and the border between two atoms of one element moves easily. So a species' gain of Bader electrons overstates what the hole draws from the slab, most of all where its atom is bonded to the surface. A bond here is a distance within about 0.4 Å of the sum of two covalent radii.", "scale": "The calculation gives only differences, so each functional is made to match one measured line of each element, which no shift depends on: Hf 4f7/2 at 14.2 eV from the Fermi level in hafnium (as given by the X-Ray Data Booklet), with HSE06 made to match r²SCAN on HfCl4 gas instead; O 1s at 539.9 eV in H2O gas (as given by Ozaki et al., 2016); N 1s at 405.52 eV in NH3 gas (as given by Jana and Herbert, 2023); C 1s at 290.84 eV in CH4 gas (as given by Wang and Chong, 2025). ", "known_errors": "Our lab check was on OH, water and small molecules on oxides, half of them on TiO₂. r²SCAN missed 14 measured shifts between two lines of one element in one sample by 0.30 eV on average, or 11% of their mean size (HSE06 by 0.31 eV and PBEsol by 0.29 eV), and by 1.1 at most, and had the right sign in 14 of the 14 of 0.2 eV or more. It missed 4 distances between lines of unlike elements by 0.34 eV on average, or 0.16% (HSE06 by 0.26 eV and PBEsol by 0.53 eV), and by 0.5 at most. That met our own marks. It had no case like this one, with such a species on this sort of substrate, so these values' errors may be larger. A transition metal's own line in a compound is less sure: r²SCAN missed 6 measured shifts of Ti, Cr, Fe and Co between gases by 0.45 eV on average, or 18% (HSE06 by 0.30 eV). The scale of Hf is set in a metallic crystal, and carries over to other materials less well. On such scales r²SCAN's binding energies of gases were off from measurements by -0.1 to +0.1 eV for Sn, -1.2 to -0.3 eV for Ti, -1.1 to -0.3 eV for Cr, +0.3 to +0.4 eV for Fe and +0.2 to +0.9 eV for Co (at most 0.3%), and no other element was tested. A distance between such a line and another element's has that error too, and shifts between like compounds should be surer. On the molecules by which we chose the PAW files, r²SCAN's shifts differed on average from those of all-electron PySCF, whose whole core relaxes, by 0.04 eV for Hf (2%; 3 molecules; 0.25 eV in the final-state part alone), 0.03 eV for O (2%; 8 molecules; 0.05 eV in the final-state part alone), 0.04 eV for N (1%; 8 molecules; 0.02 eV in the final-state part alone) and 0.05 eV for C (1%; 10 molecules; 0.03 eV in the final-state part alone). In tests on a few insulators and semiconductors, a line moved by 0.03 eV on average and 0.16 at most with the holes twice as far apart, at the same coverage (21 holes, in PBEsol); by 0.03 eV on average and 0.10 at most with a thicker slab (9 holes, in PBEsol); by 0.01 eV on average and 0.08 at most with a finer k-mesh (15 holes, in PBEsol); by 0.03 eV on average and 0.13 at most with a cutoff of 600 eV and exact projectors (9 holes, in r²SCAN). Between our thin slabs of one compound, the distance of the substrate's own lines from each other varies by up to about 0.4 eV (0.7 in SrTiO₃). No shift of a surface species from a free molecule was checked against measurements, and such a one also has the error of the face's vacuum level. The lines are for this coverage, and include the field of the species in the other cells. In three PBEsol tests outside metals, a quarter of the coverage moved a line by 0.14 to 0.37 eV, or 14 to 27% of the species' change to the vacuum level. A line also depends on its structure: bonds 0.02 Å shorter moved one molecule's Hf 4f by 0.22 eV.", "substrate": {"about": "Its own lines are of a hole on one atom near the clean slab's middle, which is only 5 Å under its outermost atoms, moved by their initial-state shifts to the mean of that element's atoms there.", "binding_energy_eV": {"Hf 4f7/2": {"r²SCAN": 21.39, "HSE06": 21.39, "PBEsol": 21.0}, "O 1s": {"r²SCAN": 535.3, "HSE06": 535.31, "PBEsol": 535.4}}, "standard_deviation_of_those_atoms'_levels_in_r²SCAN_eV": {"Hf": 0.03, "O": 0.16}, "electronic_permittivity_in_the_slab's_middle_in_r²SCAN": 4.3, "change_of_the_vacuum_level_from_the_clean_face's_in_r²SCAN_eV": -0.37}, "lines": [{"line": "Hf 4f7/2", "atom": "Hf1", "which_is": "Hf in C4H13HfN2O, bonded to 2 N and O, and to 3 O of the surface", "atoms_like_it_with_itself": 1, "bond_lengths_ang": {"N": [2.06, 2.07], "O": [2.09], "surface O": [2.17, 2.18, 2.21]}, "height_over_the_clean_face's_outermost_heavy_atom_ang": 1.2, "binding_energy_eV": {"r²SCAN": 20.78, "HSE06": 20.78, "PBEsol": 20.42}, "shifts": [{"from": "the substrate's own line", "eV": {"r²SCAN": -0.61, "HSE06": -0.6, "PBEsol": -0.59}, "initial-state_part_in_r²SCAN_eV": -0.75, "final-state_part_in_r²SCAN_eV": 0.14}, {"from": "free Hf(NMe2)4's Hf bonded to 4 N", "eV": {"r²SCAN": 0.59, "HSE06": 0.6, "PBEsol": 0.5}, "initial-state_part_in_r²SCAN_eV": 1.37, "final-state_part_in_r²SCAN_eV": -0.78}], "in_r²SCAN": {"bader_charge_without_and_with_the_hole_e": [2.55, 2.61], "species'_gain_of_bader_electrons_with_the_hole": 0.31, "correction_for_the_hole's_images_already_included_eV": 3.53}}, {"line": "O 1s", "atom": "O2", "which_is": "O in C4H13HfN2O, bonded to H and Hf, and to Hf of the surface", "atoms_like_it_with_itself": 1, "bond_lengths_ang": {"H": [0.96], "Hf": [2.09], "surface Hf": [2.21]}, "height_over_the_clean_face's_outermost_heavy_atom_ang": 0.9, "binding_energy_eV": {"r²SCAN": 536.93, "HSE06": 536.94, "PBEsol": 536.92}, "shifts": [{"from": "the substrate's own line", "eV": {"r²SCAN": 1.63, "HSE06": 1.63, "PBEsol": 1.51}, "initial-state_part_in_r²SCAN_eV": 0.53, "final-state_part_in_r²SCAN_eV": 1.1}, {"from": "free H2O's O bonded to 2 H", "eV": {"r²SCAN": -2.97, "HSE06": -2.96, "PBEsol": -2.98}, "initial-state_part_in_r²SCAN_eV": 0.24, "final-state_part_in_r²SCAN_eV": -3.21}], "in_r²SCAN": {"bader_charge_without_and_with_the_hole_e": [-1.32, -0.82], "species'_gain_of_bader_electrons_with_the_hole": 0.2, "correction_for_the_hole's_images_already_included_eV": 3.39}}, {"line": "N 1s", "atom": "N3", "which_is": "N in C4H13HfN2O, bonded to 2 C and Hf", "atoms_like_it_with_itself": 2, "bond_lengths_ang": {"C": [1.44, 1.45], "Hf": [2.06]}, "height_over_the_clean_face's_outermost_heavy_atom_ang": 2.7, "binding_energy_eV": {"r²SCAN": 402.46, "HSE06": 402.5, "PBEsol": 402.61}, "shifts": [{"from": "free Hf(NMe2)4's N bonded to 2 C and Hf", "eV": {"r²SCAN": -0.5, "HSE06": -0.5, "PBEsol": -0.52}, "initial-state_part_in_r²SCAN_eV": 0.32, "final-state_part_in_r²SCAN_eV": -0.82}], "in_r²SCAN": {"bader_charge_without_and_with_the_hole_e": [-1.29, -1.2], "species'_gain_of_bader_electrons_with_the_hole": 0.16, "range_of_the_like_atoms'_initial-state_shifts_from_this_one_eV": [0.0, 0.1], "correction_for_the_hole's_images_already_included_eV": 3.65}}, {"line": "C 1s", "atom": "C4", "which_is": "C in C4H13HfN2O, bonded to 3 H and N", "atoms_like_it_with_itself": 4, "bond_lengths_ang": {"H": [1.1, 1.1, 1.1], "N": [1.45]}, "height_over_the_clean_face's_outermost_heavy_atom_ang": 3.8, "binding_energy_eV": {"r²SCAN": 290.55, "HSE06": 290.57, "PBEsol": 290.51}, "shifts": [{"from": "free Hf(NMe2)4's C bonded to 3 H and N (the mean of 8 such atoms, at 290.92 eV in r²SCAN, which lie from 290.85 to 290.98)", "eV": {"r²SCAN": -0.37, "HSE06": -0.37, "PBEsol": -0.38}, "initial-state_part_in_r²SCAN_eV": 0.45, "final-state_part_in_r²SCAN_eV": -0.82}], "in_r²SCAN": {"bader_charge_without_and_with_the_hole_e": [0.37, -0.77], "species'_gain_of_bader_electrons_with_the_hole": 0.14, "range_of_the_like_atoms'_initial-state_shifts_from_this_one_eV": [-0.25, 0.04], "correction_for_the_hole's_images_already_included_eV": 3.82}}, {"line": "O 1s", "atom": "O5", "which_is": "surface O bonded to H and 2 Hf, and to Hf of the species", "atoms_like_it_with_itself": 1, "bond_lengths_ang": {"H": [0.97], "Hf": [2.16, 2.52], "species Hf": [2.18]}, "height_over_the_clean_face's_outermost_heavy_atom_ang": 0.2, "binding_energy_eV": {"r²SCAN": 537.12, "HSE06": 537.14, "PBEsol": 537.09}, "shifts": [{"from": "the substrate's own line", "eV": {"r²SCAN": 1.82, "HSE06": 1.83, "PBEsol": 1.68}, "initial-state_part_in_r²SCAN_eV": 0.91, "final-state_part_in_r²SCAN_eV": 0.91}], "in_r²SCAN": {"bader_charge_without_and_with_the_hole_e": [-1.36, null], "correction_for_the_hole's_images_already_included_eV": 3.3}}, {"line": "Hf 4f7/2", "atom": "Hf6", "which_is": "surface Hf bonded to 6 O, and to O of the species", "atoms_like_it_with_itself": 1, "bond_lengths_ang": {"O": [2.02, 2.07, 2.15, 2.15, 2.16, 2.32], "species O": [2.21]}, "height_over_the_clean_face's_outermost_heavy_atom_ang": -1.0, "binding_energy_eV": {"r²SCAN": 21.32, "HSE06": 21.32, "PBEsol": 20.93}, "shifts": [{"from": "the substrate's own line", "eV": {"r²SCAN": -0.07, "HSE06": -0.06, "PBEsol": -0.07}, "initial-state_part_in_r²SCAN_eV": -0.23, "final-state_part_in_r²SCAN_eV": 0.16}], "in_r²SCAN": {"bader_charge_without_and_with_the_hole_e": [2.66, 2.81], "correction_for_the_hole's_images_already_included_eV": 3.16}}, {"line": "O 1s", "atom": "O7", "which_is": "surface O bonded to 2 Hf, and to Hf of the species", "atoms_like_it_with_itself": 2, "bond_lengths_ang": {"Hf": [2.02, 2.16], "species Hf": [2.17]}, "height_over_the_clean_face's_outermost_heavy_atom_ang": -0.7, "binding_energy_eV": {"r²SCAN": 534.85, "HSE06": 534.86, "PBEsol": 534.95}, "shifts": [{"from": "the substrate's own line", "eV": {"r²SCAN": -0.45, "HSE06": -0.46, "PBEsol": -0.45}, "initial-state_part_in_r²SCAN_eV": -0.5, "final-state_part_in_r²SCAN_eV": 0.05}], "in_r²SCAN": {"bader_charge_without_and_with_the_hole_e": [-1.32, -0.8], "range_of_the_like_atoms'_initial-state_shifts_from_this_one_eV": [0.0, 0.32], "correction_for_the_hole's_images_already_included_eV": 3.23}}], "agreement_of_the_functionals": {"shifts_whose_sign_they_agree_on": 8, "shifts_whose_sign_they_disagree_on": 0, "other_shifts_within_0.1_eV_of_zero_in_one_or_more": 1, "their_mean_span": "0.05 eV, or 5% of the shifts' mean size"}, "clean_face's_top_atoms'_binding_energies_in_r²SCAN_eV": ["O bonded to H and 2 Hf, 0.0 Å deep: 536.45", "Hf bonded to 6 O, 1.2 Å deep: 21.38", "Hf bonded to 7 O, 1.5 Å deep: 21.54", "O bonded to 2 Hf, 0.3 Å deep: 534.67", "O bonded to 3 Hf, 1.7 Å deep: 535.20", "O bonded to 4 Hf, 2.8 Å deep: 535.68", "O bonded to H and 2 Hf, 0.7 Å deep: 536.60"], "structure": {"about": "In Å, with z along the outward normal. The atoms with lines are numbered, and the rest of the species and the slab's nearest atoms follow.", "cell_ang": [[10.179, 0.0, 0.0], [0.0, 10.368, 0.0], [0.0, 0.0, 26.0]], "atoms": ["Hf1 0.00 0.00 0.00", "O2 -1.83 0.97 -0.24", "N3 0.85 1.14 1.49", "C4 0.03 1.46 2.64", "O5 1.65 -1.06 -0.95", "Hf6 -2.62 0.32 -2.21", "O7 -0.83 -0.82 -1.83", "C 2.10 1.86 1.53", "H 2.72 1.63 0.66", "H 2.69 1.60 2.42", "H 1.95 2.96 1.56", "H -0.90 0.89 2.63", "H 0.54 1.21 3.59", "H -0.22 2.53 2.68", "C 0.11 -1.91 2.49", "N -0.45 -1.64 1.17", "C -1.22 -2.80 0.75", "H 0.73 -1.08 2.82", "H -0.68 -2.07 3.24", "H 0.73 -2.82 2.47", "H -1.54 -2.70 -0.29", "H -0.62 -3.73 0.81", "H -2.11 -2.95 1.37", "H -2.55 1.08 0.38", "H 2.03 -1.88 -0.61", "H -3.16 -1.89 -0.52", "Hf 0.26 -2.31 -2.64", "O -4.21 1.32 -1.47", "O -1.41 1.83 -2.93", "O -3.22 -1.14 -3.66", "O -3.58 -1.27 -1.12", "Hf 2.45 0.32 -2.41", "O 1.04 1.35 -1.40", "H 2.06 -6.98 -0.61", "O -3.71 1.39 -3.96", "H -2.88 -7.12 -0.78", "H -0.27 -5.40 -1.22", "O 1.17 -3.64 -1.42", "O 1.84 -1.16 -3.66", "O -1.40 -3.42 -2.95", "O 4.23 -0.67 -1.90", "H 4.86 0.00 -1.53", "O -0.46 -1.60 -4.56", "O 1.54 -6.40 -1.17", "O -4.03 -3.83 -1.44", "Hf -2.69 -4.90 -2.37", "O -3.49 -6.49 -1.17", "Hf -4.76 2.84 -2.62"]}, "run_times": ["the ground state of a slab in VASP, in PBEsol and then r²SCAN and then HSE06, with its answer to a field (140 atoms): 2,178 s on 16 vCPUs (Intel Xeon).", "a core hole of a slab in VASP, in PBEsol and then r²SCAN and then HSE06, 7 runs (140 atoms): 1,473 to 2,419 s each on 16 vCPUs (AMD EPYC, Intel Xeon)."]}